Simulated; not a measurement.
{"formula": "CaNiCuSi2", "space_group": "I-4m2", "property": "electric field gradients and quadrupole couplings", "method": {"name": "r²SCAN", "program": "our DFT code", "known_error": "In our tests on 74 crystals, 83 quadrupole couplings of various elements lay typically 10% from the measured ones, and within 25% four times in five, though small ones can be far off."}, "notes": ["The gradients are for atoms at rest. Vzz is the tensor's principal value of largest size. A coupling is the size of eQVzz/h, for the isotope's tabulated quadrupole moment Q (Stone, IAEA, INDC(NDS)-0833, 2021).", "The gradient at Ni is less sure than the known error says. In our repeats of gradients over 0.3 × 10²¹ V/m² that passed our other checks, our DFT code's and VASP's sizes differed by over a quarter at 17 of 48 sites of Ni and 12 of 44 of Ir, against 4% of all others."], "caution": "Some of these results are doubtful; see the notes after them.", "structure": {"cell": {"a": 4.012, "c": 9.668}, "sites": [["Ca", "2a", 0, 0, 0], ["Ni", "2c", 0, 0.5, 0.25], ["Cu", "2d", 0, 0.5, 0.75], ["Si", "4e", 0, 0, 0.3738]], "relaxed_in": "r²SCAN", "starting_structure": "a calculated one from the Open Quantum Materials Database"}, "values": {"sites": {"Ca": {"Vzz_1e21_V_per_m2": -0.08, "asymmetry": 0.0, "isotope": "43Ca", "quadrupole_coupling_size_MHz": 0.077, "highest_NQR_line_MHz": 0.017}, "Ni": {"Vzz_1e21_V_per_m2": -0.18, "asymmetry": 0.0, "isotope": "61Ni", "quadrupole_coupling_size_MHz": 0.69, "highest_NQR_line_MHz": 0.345}, "Cu": {"Vzz_1e21_V_per_m2": 0.81, "asymmetry": 0.0, "Vzz_axis": "along c", "isotope": "63Cu", "quadrupole_coupling_size_MHz": 4.3, "highest_NQR_line_MHz": 2.15}, "Si": {"Vzz_1e21_V_per_m2": 1.83, "asymmetry": 0.53}}}, "ground_state": {"method": "r²SCAN", "program": "our DFT code", "energy_above_hull_meV_per_atom": 19, "magnetic_order": "none"}, "notes_on_the_results": {"notes": ["By Löwdin's projections, Cu's d orbitals hold 9.67 electrons, and dxy + dx²−y² − (dxz + dyz)/2 − dz² is 0.00, with z along the axis of Vzz. These counts move charge from anions to cations, so they compare only between sites with like neighbours, and to about 0.03 electron. A positive imbalance makes Vzz more positive, but uneven p orbitals, which aren't counted, often outweigh it.", "At Ca, Ni and Si, a coarser mesh of k-points may change the gradient by up to a quarter, or by 0.04 × 10²¹ V/m² where it is small."]}, "run_times": {"this_property": ["Our DFT code, r²SCAN single point with electric field gradients, 2 runs (5 atoms): 39 s (3,087 k-points) and 42 s (4,800 k-points) on 4 vCPUs (AMD EPYC).", "Our DFT code, r²SCAN single point (5 atoms, 1,125 k-points): 16 s on 4 vCPUs (AMD EPYC).", "Together these used 6.5 vCPU-minutes."]}}